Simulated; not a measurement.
{"formula": "Co4Ir", "space_group": "I4/m", "property": "magnetocrystalline anisotropy and orbital moments", "method": {"name": "r²SCAN with spin–orbit coupling, in the projected form, by second variation, summed by tetrahedra, without the spins' canting", "program": "dft", "known_error": "On 20 ferromagnetic metals in our tests, given their measured structures and orders, it had the measured easy direction for 16 and the anisotropy constant within a factor of two for 10, but another order can reverse its sign. r²SCAN has no unique form for spins that can tilt. On 60 random magnets with small cells, in the DFT code but with smearing, older PAW data and coarser k-meshes, the spin–orbit part in its multicollinear form, which we trust less, differed from the projected form's by a median of 21%, and had the other sign for 6."}, "notes": ["With so heavy an element, second variation can be a third off a self-consistent result.", "The anisotropy is for 0 K, and includes the dipolar energy. We haven't tested the orbital moments against measurements.", "The remaining notes are on the crystal's structure and ground state.", "r²SCAN puts the magnetic metals Cr, Fe and Co too low in energy beside many of their compounds, so one that has been made can seem unstable, most of all where that element is among its competing phases.", "The magnetic orders were compared without spin–orbit coupling, which is strong on Ir, and can change which is lowest.", "r²SCAN can give a metal moments that are too large, or that the real one lacks, and can choose the wrong order."], "structure": {"cell": {"a": 5.714, "c": 3.61}, "sites": [["Co", "8h", 0.1956, 0.4016, 0], ["Ir", "2a", 0, 0, 0]], "relaxed_in": "r²SCAN", "starting_structure": "a calculated one from the Alexandria database"}, "values": {"anisotropy_constant_MJ_per_m3": -5.17, "anisotropy_energy_meV_per_magnetic_atom": -0.48, "easy_plane_at_right_angles_to": "c", "direction_is_clear_of_the_k_point_error": true, "field_that_turns_it_out_of_the_plane_T": 7.6, "spin_magnetisation_T": 1.7, "orbital_moments_μB": {"spins along c": {"Co": 0.085, "Ir": 0.142}, "spins along a": {"Co": 0.085, "Ir": 0.136}}}, "ground_state": {"method": "r²SCAN", "program": "dft", "energy_above_hull_meV_per_atom": 23, "magnetic_order": "ferromagnetic"}, "notes_on_the_results": {"notes": ["Spin–orbit coupling is added to the collinear state by second variation. In r²SCAN the spin moments within atomic spheres are Co 2.03, Ir 0.89 μB. The magnetic atoms are taken to be those of Co.", "The spins lie in the plane at right angles to c. Along c they cost 0.48 meV per magnetic atom more, so K = −5.17 MJ/m³, to within about 0.11 from the k-points and how they are summed.", "In meV per magnetic atom, the energy along a less that along c is made of −0.46 from spin–orbit coupling in second variation with smearing, −0.02 from removing the smearing and +0.00 from the dipolar fields between the atoms (without a sample's shape). Half the change in each element's spin–orbit energy is Co +0.02, Ir −0.52. That splits what two elements cause together equally between them, and would add up to the first part if second order were exact.", "Orbital moments are means over a site's atoms, projected on orthogonalised (Löwdin) atomic orbitals, in second variation, and positive where parallel to the atom's spin.", "As a magnet it has no easy axis, and so no magnetic hardness.", "The dipolar part is summed over the spin density of the run without spin–orbit coupling. It leaves out each atom's field on itself, taking an atom to be all the points that lie nearest to it.", "In its projected form, r²SCAN sees the spin density only along the direction that is being tested, so a tilt of the spins away from that direction has no exchange field. Symmetry lets the spins cant when they lie along some of these directions. The projected form leaves out the energy of that canting, which can exceed the whole anisotropy, and reverse its sign.", "The finest k-mesh has 8,000 points. The directions' energies are summed on it by tetrahedra, which have no smearing but converge more slowly with the k-mesh. The density, the spin and orbital moments and the elements' shares have a Gaussian smearing of 0.1 eV. The PAW data and the cutoff, of 627 eV, are the defaults of the DFT code."]}, "run_times": {"this_property": ["r²SCAN single point (5 atoms, 10×10×10 k-mesh, spin-polarised): 43 s on 4 vCPUs (Intel Xeon).", "NumPy and SciPy, dipolar sum over the spin density: 3 s on 4 vCPUs (Intel Xeon).", "r²SCAN single point with force-theorem magnetic anisotropy, continued from the converged state (5 atoms, 10×10×10 k-mesh, 20×20×20 k-mesh for the non-self-consistent bands, spin-polarised): 5.8 min on 4 vCPUs (Intel Xeon).", "Together these used 26 vCPU-minutes."]}}